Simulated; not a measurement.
{"formula": "NaLiCoO3", "space_group": "C2/c", "property": "magnetocrystalline anisotropy and orbital moments", "method": {"name": "r²SCAN with spin–orbit coupling, in the projected form, by second variation", "program": "dft", "known_error": "Our tests hardly cover such a crystal, and so don't give its error. r²SCAN has no unique form for spins that can tilt. On 60 random magnets with small cells, in the DFT code but with older PAW data and coarser k-meshes, the spin–orbit part in its multicollinear form, which we trust less, differed from the projected form's by a median of 21%, and had the other sign for 6. In the projected form, second variation came within 10% of self-consistent runs for 56 of the 58 of those that had both."}, "notes": ["These values belong to the calculated collinear order, which may well not be the real one, and another order would have others.", "None of the insulators with first-row d³ or high-spin d⁵ ions that we set against measurement had a measured anisotropy over 0.3 meV per magnetic atom. Where the calculated one was larger, PBE and r²SCAN have differed by as much as a factor of two or three.", "The anisotropy is for 0 K, and includes the dipolar energy. We haven't tested the orbital moments against measurements.", "An element's sites are numbered as they come in the structure.", "The remaining notes are on the crystal's structure and ground state.", "In our tests on oxides, the gap in r²SCAN with a U missed measured ones by 0.5 eV on average, and was about as often too wide as too narrow.", "r²SCAN+U can choose the wrong magnetic order, or give one to a crystal that really has none."], "caution": "Some of these results are doubtful; see the notes after them.", "values": {"anisotropy_constant_MJ_per_m3": 1.01, "anisotropy_energy_meV_per_magnetic_atom": 0.39, "easy_axis": "[0.93 0 1]", "hard_axis": "[1 0 −0.92]", "direction_is_clear_of_the_known_error": null, "orbital_moments_μB": {"spins along [0.93 0 1]": {"Co": 0.022, "O1": 0.01, "O2": -0.003}, "spins along b": {"Co": 0.046, "O1": -0.002, "O2": 0.001}}}, "structure": {"cell": {"a": 5.07, "b": 9.99, "c": 5.005, "beta": 101.82}, "sites": [["Na", "4e", 0, 0.2455, 0.25], ["Li", "4e", 0, 0.9319, 0.25], ["Co", "4e", 0, 0.5659, 0.25], ["O", "4e", 0, 0.7375, 0.25], ["O", "8f", 0.2307, 0.454, 0.5075]], "relaxed_in": "r²SCAN+U (U = 2.3 eV on Co)", "starting_structure": "a calculated one from the Alexandria database"}, "ground_state": {"method": "r²SCAN+U", "program": "dft", "energy_above_hull_meV_per_atom": 68, "magnetic_order": "antiferromagnetic"}, "notes_on_the_results": {"notes": ["In the calculated order, spins are opposed in all of the Co–Co pairs at 2.83 Å. The real crystal's pattern can be another.", "These values may be far off, even in sign, since it is an insulator whose Co has 4 of one spin's d orbitals, and 1 of the other's, over 80% full.", "Spin–orbit coupling is added to the collinear state by second variation. In r²SCAN the spin moments within atomic spheres are Co ±1.97, O1 ±0.36, O2 ±0.16 μB. This calculation leaves out the U, so its moments and gap differ from the ground state's. The magnetic atoms are taken to be those of Co. Without spin–orbit coupling, and on a rough k-mesh, the gap is about 0.7 eV.", "The easiest direction comes out as [0.93 0 1]. Spins along b cost 0.393 meV per magnetic atom more, and along [1 0 −0.92], the hardest, 0.768. The barrier between the first two is K = 1.01 MJ/m³.", "In meV per magnetic atom, the energy along b less that along [0.93 0 1] is made of +0.42 from spin–orbit coupling in second variation and −0.03 from the dipolar fields between the atoms (without a sample's shape). Half the change in each element's spin–orbit energy is Na +0.00, Li +0.00, Co +0.38, O +0.05. That splits what two elements cause together equally between them, and would add up to the first part if second order were exact.", "Orbital moments are means over a site's atoms, projected on orthogonalised (Löwdin) atomic orbitals, in second variation, and positive where parallel to the atom's spin.", "The dipolar part is summed over the spin density of the run without spin–orbit coupling. It leaves out each atom's field on itself, taking an atom to be all the points that lie nearest to it. With touching spheres as the atoms, it would be −0.02 meV per magnetic atom, in place of −0.03.", "In its projected form, r²SCAN sees the spin density only along the direction that is being tested, so a tilt of the spins away from that direction has no exchange field.", "The finest k-mesh has 1,080 points, with a smearing of 0.05 eV. The directions are compared by their free energies at that smearing. The PAW data and the cutoff, of 594 eV, are the defaults of the DFT code."]}, "run_times": {"this_property": ["r²SCAN single point (12 atoms, 135 k-points, spin-polarised): 68 s on 4 vCPUs (Intel Xeon).", "NumPy and SciPy, dipolar sum over the spin density: 18 s on 4 vCPUs (Intel Xeon).", "r²SCAN single point with force-theorem magnetic anisotropy, continued from the converged state (12 atoms, 135 k-points, 1,080-point k-mesh for the non-self-consistent bands, spin-polarised): 17 min on 4 vCPUs (Intel Xeon).", "Together these used 73 vCPU-minutes."]}}